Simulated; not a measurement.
{"material": "amorphous SiO₂/largely crystalline HfO₂ with an oxide layer of 75% Ge and 25% Nb", "family": "dipole layers between amorphous silica and largely crystalline hafnia", "design": {"dopant": "Nb", "codopant": "Ge", "share": 75}, "added_cations_1e14_per_cm2": {"Ge": 5.44, "Nb": 1.81}, "method": "Learned potentials made this structure. NEP89 quenched the two films, and PET-MAD relaxed them, and then, with every mass set to 25 u, melted the middle of the stack at 5000 K, held it at 3200 K for 4.5 ps, cooled it to 1400 K in 9 ps and then to 100 K, and relaxed it. r²SCAN at 500 eV (PAW, Γ point, dipole correction) then relaxed it for up to 12 steps, towards 0.12 eV/Å. Atoms tagged 0 stayed where the potentials put them, and those tagged 2 moved as one body. The undoped stacks' and crystalline oxides' values were calculated beforehand in the DFT code, with the same PAW files. A threshold shift is the vacuum step of a blank, which is the same stack with a layer of HfO₂, less this stack's.", "check_against_measurements": "This method missed its check: for six elements, differences between mean shifts were 0.32 V off, where 0.25 was allowed and predicting no change gives 0.44. That supports a large change's direction, and not its size. The other quantities are unchecked. No measured shift was compared for Ge. No measured shift was compared for Nb.", "limits": "There is no silicon channel, gate metal or fixed charge, and the layer was put at the interface by hand. The potentials have no explicit long-range electrostatics. PET-MAD's energies favour large dipoles more than r²SCAN's do, so it probably exaggerates differences between layers. The slab's free faces can set its gap. The melt's height is fixed by an assumed volume for each oxide, which the added thickness mostly repeats.", "note": "This is one small glass. Its step scatters from glass to glass by 0.6 to 1.2 V, depending on the layer, so only the mean of many is a prediction. A state's shares are as the DFT code divides it among the atoms, and another division would give other shares.", "zero_of_the_shifts": "The blank only adds HfO₂ to HfO₂, which should shift nothing, yet its vacuum step lies 0.26 ± 0.05 V from that of the stack with no layer, for an unknown cause. So the zero of these shifts is unsure by about that much, and those from the blank were mostly more negative than the measured ones. This layer's mean shift is negative from the blank and positive from the stack with no layer, so the calculation doesn't show which way it moves a threshold.", "threshold_shift_of_all_cells_V": {"mean": -0.084, "standard_error": 0.078, "cells": 128, "mean_from_the_stack_with_no_layer": 0.18}, "r2SCAN": {"vacuum_step_hafnia_less_silica_eV": -1.244, "slab_gap_eV": 3.623, "highest_filled_state_shares": {"O": 0.95, "Si": 0.0, "Hf": 0.02, "Ge": 0.01, "Nb": 0.02}, "lowest_empty_state_shares": {"O": 0.34, "Si": 0.01, "Hf": 0.04, "Ge": 0.06, "Nb": 0.54}, "threshold_shift_V": -0.178, "largest_force_left_eV_per_angstrom": 0.109, "dopants": {"Ge": {"effective_coordination_number": 4.09, "oxygen_bond_angstrom": 1.771, "share_of_its_oxygens_on_Si": 0.32, "share_of_its_oxygens_on_Hf": 0.45}, "Nb": {"effective_coordination_number": 4.56, "oxygen_bond_angstrom": 1.921, "share_of_its_oxygens_on_Si": 0.09, "share_of_its_oxygens_on_Hf": 0.64}}, "Si_O_Si_bridges": 44, "oxygens_on_one_Si": 8, "O_O_bonds": 0}, "structure_from_the_learned_potentials": {"cell_angstrom": [10.5, 10.5, 29.0], "elements": "O O Si O O O O O O Si Si O Si Si Si O O O Si O O O Si O O O Si Si O O Si O O O Si O Si O O Si O O O O O Si O Si O Si Si O O Si Si Si O O O O O Si O O O O Si Si O O O O Hf Hf O Hf O O Hf O Hf O O Hf Hf O Hf O Hf O O O O O O Hf O O O O O Hf O Hf O O Hf Hf O O Hf O O O O O O O O O Hf O O O O Hf O O Hf Hf Hf O O Hf O Hf Hf O O O O O Hf O Ge O Ge Ge O Nb O Ge O O O Nb O Ge O O O O O O O O O O Ge", "tags": "1000010001111101010001000001111010010001110111011001110010010001001010101112121211112221212222111111221111212121222121221211221211112222222211221111111111111111111111111", "positions_angstrom": [[5.086, 4.035, 9.977], [2.27, 1.735, 8.248], [4.449, 5.534, 6.051], [8.019, 7.15, 5.058], [8.524, 3.012, 6.282], [8.89, 5.258, 10.797], [5.318, 6.712, 5.31], [0.569, 9.319, 8.498], [6.514, 10.289, 7.548], [2.834, 0.778, 9.431], [3.531, 7.902, 13.012], [5.744, 8.696, 9.542], [0.574, 0.374, 11.73], [0.782, 7.722, 12.038], [6.81, 8.898, 8.366], [9.338, 2.812, 10.999], [5.598, 1.404, 5.685], [8.325, 9.037, 8.988], [6.651, 0.181, 5.95], [6.735, 7.722, 7.256], [9.37, 0.597, 7.702], [1.398, 7.92, 18.264], [8.494, 4.187, 7.395], [1.124, 5.967, 8.174], [9.398, 8.479, 6.749], [2.342, 7.92, 7.027], [1.857, 1.486, 6.66], [9.736, 4.024, 10.046], [4.211, 1.382, 10.058], [3.699, 4.853, 15.641], [8.415, 1.603, 11.51], [7.057, 4.287, 8.095], [5.371, 6.102, 11.21], [2.818, 5.676, 5.957], [5.484, 4.293, 8.44], [1.225, 4.125, 14.542], [4.62, 2.615, 6.183], [8.17, 0.663, 5.513], [8.886, 5.684, 6.979], [5.432, 8.892, 11.105], [2.081, 7.176, 12.89], [6.55, 8.164, 12.038], [1.88, 10.378, 6.428], [3.937, 8.363, 11.487], [0.78, 4.458, 10.25], [1.478, 5.834, 9.748], [4.791, 5.529, 7.646], [4.228, 5.026, 10.924], [7.028, 1.639, 10.619], [1.972, 9.331, 7.662], [1.638, 6.504, 6.707], [9.287, 4.79, 13.944], [9.468, 0.37, 11.33], [6.002, 6.737, 12.547], [9.27, 1.555, 6.378], [6.573, 7.714, 5.636], [0.929, 7.144, 10.526], [0.367, 1.914, 6.102], [4.869, 4.063, 5.451], [5.567, 3.445, 14.527], [4.868, 2.918, 7.785], [9.285, 6.987, 6.097], [3.149, 9.836, 8.654], [7.223, 5.866, 13.042], [9.59, 3.572, 8.423], [6.321, 9.27, 5.164], [5.468, 1.368, 11.08], [9.541, 9.507, 8.005], [1.668, 0.677, 10.556], [3.066, 2.214, 5.863], [3.046, 5.667, 10.055], [0.346, 6.641, 5.705], [4.789, 6.678, 19.832], [8.406, 4.878, 19.712], [10.307, 0.49, 20.314], [3.161, 0.738, 22.405], [6.734, 0.433, 20.086], [8.411, 9.829, 21.926], [4.836, 9.873, 19.84], [6.66, 7.424, 23.939], [1.8, 5.578, 15.794], [4.481, 3.054, 17.861], [8.106, 8.841, 17.976], [1.728, 9.074, 16.633], [10.16, 5.985, 22.416], [3.157, 4.611, 23.89], [8.414, 3.32, 23.512], [9.89, 7.165, 12.66], [4.912, 8.572, 23.51], [6.991, 1.822, 16.255], [1.412, 7.101, 22.124], [4.909, 1.856, 22.119], [4.911, 7.103, 22.121], [3.159, 9.861, 23.873], [0.775, 1.519, 12.852], [8.673, 10.11, 19.672], [1.624, 2.44, 17.451], [7.173, 3.424, 19.123], [8.889, 3.73, 16.423], [3.32, 10.36, 16.293], [10.159, 7.423, 23.939], [3.161, 5.984, 22.416], [8.613, 1.145, 18.233], [1.387, 4.629, 19.726], [5.786, 8.274, 19.044], [2.5, 2.932, 19.832], [6.66, 5.988, 22.413], [6.6, 1.825, 18.269], [10.165, 2.171, 23.932], [4.73, 6.912, 13.554], [8.411, 8.575, 23.511], [7.648, 6.435, 15.819], [8.416, 4.58, 21.933], [1.415, 1.855, 22.114], [1.406, 9.827, 21.926], [4.803, 0.744, 18.38], [6.663, 9.867, 23.882], [10.254, 5.771, 20.302], [4.916, 9.828, 21.927], [10.166, 4.613, 23.89], [10.014, 2.374, 17.31], [3.161, 2.168, 23.939], [6.609, 5.926, 20.352], [1.725, 0.011, 18.273], [4.906, 4.577, 21.933], [4.91, 3.32, 23.514], [2.302, 7.452, 15.659], [6.661, 4.614, 23.884], [1.481, 9.338, 19.87], [6.731, 7.486, 17.292], [9.837, 7.651, 17.875], [3.071, 5.759, 20.284], [8.409, 7.104, 22.122], [10.163, 0.736, 22.406], [6.661, 2.174, 23.935], [1.411, 8.571, 23.51], [6.661, 0.738, 22.407], [3.163, 7.421, 23.942], [10.16, 9.865, 23.881], [8.412, 1.855, 22.119], [2.305, 5.082, 17.802], [8.298, 6.273, 18.317], [1.414, 3.32, 23.512], [1.411, 4.576, 21.931], [1.22, 2.381, 14.329], [5.539, 10.38, 11.637], [4.546, 9.703, 15.285], [4.147, 3.226, 13.466], [3.607, 4.399, 12.297], [2.911, 1.707, 18.528], [7.98, 1.754, 13.102], [8.938, 5.276, 15.626], [5.243, 2.266, 12.41], [3.008, 2.169, 14.216], [5.09, 5.965, 17.926], [6.624, 1.885, 14.463], [3.094, 0.453, 20.276], [4.037, 4.649, 17.318], [10.013, 8.565, 19.721], [0.191, 1.644, 15.518], [3.547, 9.211, 13.931], [3.425, 8.395, 20.0], [5.592, 0.388, 14.466], [0.838, 9.328, 12.164], [10.354, 6.059, 16.424], [5.617, 8.604, 16.094], [10.164, 3.696, 18.906], [10.31, 8.961, 16.449], [8.885, 5.734, 12.518]]}, "structure_after_r2SCAN": {"cell_angstrom": [10.5, 10.5, 29.0], "elements": "O O Si O O O O O O Si Si O Si Si Si O O O Si O O O Si O O O Si Si O O Si O O O Si O Si O O Si O O O O O Si O Si O Si Si O O Si Si Si O O O O O Si O O O O Si Si O O O O Hf Hf O Hf O O Hf O Hf O O Hf Hf O Hf O Hf O O O O O O Hf O O O O O Hf O Hf O O Hf Hf O O Hf O O O O O O O O O Hf O O O O Hf O O Hf Hf Hf O O Hf O Hf Hf O O O O O Hf O Ge O Ge Ge O Nb O Ge O O O Nb O Ge O O O O O O O O O O Ge", "tags": "1000010001111101010001000001111010010001110111011001110010010001001010101112121211112221212222111111221111212121222121221211221211112222222211221111111111111111111111111", "positions_angstrom": [[5.156, 4.006, 9.985], [2.27, 1.735, 8.248], [4.449, 5.534, 6.051], [8.019, 7.15, 5.058], [8.524, 3.012, 6.282], [8.891, 5.214, 10.691], [5.318, 6.712, 5.31], [0.569, 9.319, 8.498], [6.514, 10.289, 7.548], [2.913, 0.786, 9.401], [3.538, 7.775, 13.061], [5.752, 8.642, 9.543], [0.628, 0.239, 11.58], [0.79, 7.621, 11.999], [6.81, 8.898, 8.366], [9.38, 2.751, 10.944], [5.598, 1.404, 5.685], [8.322, 9.032, 8.981], [6.651, 0.181, 5.95], [6.735, 7.722, 7.256], [9.37, 0.597, 7.702], [1.804, 7.556, 17.827], [8.494, 4.187, 7.395], [1.124, 5.967, 8.174], [9.398, 8.479, 6.749], [2.342, 7.92, 7.027], [1.857, 1.486, 6.66], [9.762, 3.98, 10.018], [4.275, 1.418, 10.014], [3.959, 4.334, 15.153], [8.517, 1.449, 11.279], [7.057, 4.287, 8.095], [5.379, 6.12, 11.15], [2.818, 5.676, 5.957], [5.484, 4.293, 8.44], [1.348, 3.705, 14.432], [4.62, 2.615, 6.183], [8.17, 0.663, 5.513], [8.886, 5.684, 6.979], [5.444, 8.864, 11.109], [2.094, 7.072, 12.83], [6.573, 8.144, 12.045], [1.88, 10.378, 6.428], [3.962, 8.372, 11.588], [0.806, 4.397, 10.235], [1.513, 5.764, 9.735], [4.791, 5.529, 7.646], [4.286, 4.964, 10.953], [7.105, 1.532, 10.44], [1.972, 9.331, 7.662], [1.638, 6.504, 6.707], [9.433, 4.474, 13.621], [9.59, 0.26, 10.986], [6.053, 6.687, 12.496], [9.27, 1.555, 6.378], [6.573, 7.714, 5.636], [0.94, 7.074, 10.486], [0.367, 1.914, 6.102], [4.869, 4.063, 5.451], [5.961, 3.148, 14.552], [4.868, 2.918, 7.785], [9.285, 6.987, 6.097], [3.149, 9.836, 8.654], [7.266, 5.778, 12.951], [9.59, 3.572, 8.423], [6.321, 9.27, 5.164], [5.557, 1.37, 11.013], [9.541, 9.507, 8.005], [1.793, 0.581, 10.526], [3.066, 2.214, 5.863], [3.066, 5.564, 10.094], [0.346, 6.641, 5.705], [5.213, 6.157, 19.448], [8.855, 4.446, 19.364], [10.729, 0.009, 19.979], [3.604, 0.21, 22.046], [7.181, -0.066, 19.781], [8.853, 9.301, 21.568], [5.269, 9.376, 19.501], [7.102, 6.896, 23.581], [2.06, 5.166, 15.586], [4.916, 2.576, 17.382], [8.52, 8.416, 17.613], [2.068, 8.743, 16.177], [10.603, 5.457, 22.058], [3.599, 4.083, 23.531], [8.857, 2.792, 23.154], [9.91, 7.047, 12.628], [5.355, 8.044, 23.152], [7.378, 1.27, 15.965], [1.855, 6.573, 21.765], [5.352, 1.328, 21.761], [5.354, 6.575, 21.763], [3.601, 9.334, 23.514], [0.763, 1.378, 12.699], [9.101, 9.622, 19.359], [2.108, 2.067, 17.058], [7.652, 2.983, 18.753], [9.32, 3.19, 16.085], [3.72, 10.133, 16.327], [10.602, 6.895, 23.58], [3.604, 5.456, 22.058], [9.054, 0.661, 17.934], [1.86, 4.086, 19.401], [6.247, 7.769, 18.748], [2.969, 2.398, 19.446], [7.103, 5.46, 22.055], [7.073, 1.357, 17.975], [10.607, 1.643, 23.574], [4.797, 6.83, 13.534], [8.854, 8.047, 23.152], [7.963, 5.93, 15.57], [8.858, 4.052, 21.575], [1.858, 1.327, 21.756], [1.849, 9.299, 21.567], [5.293, 0.337, 18.138], [7.106, 9.339, 23.524], [10.72, 5.273, 19.948], [5.359, 9.3, 21.568], [10.608, 4.085, 23.532], [10.47, 1.86, 17.035], [3.604, 1.64, 23.581], [7.033, 5.418, 19.99], [1.909, -0.354, 17.92], [5.349, 4.049, 21.575], [5.353, 2.792, 23.156], [2.653, 6.984, 15.405], [7.104, 4.086, 23.526], [1.9, 8.879, 19.482], [7.127, 7.096, 16.962], [10.243, 7.239, 17.513], [3.51, 5.244, 19.933], [8.852, 6.576, 21.763], [10.605, 0.208, 22.048], [7.103, 1.646, 23.577], [1.854, 8.043, 23.152], [7.103, 0.21, 22.049], [3.606, 6.893, 23.584], [10.603, 9.337, 23.523], [8.855, 1.327, 21.761], [2.784, 4.628, 17.441], [8.718, 5.864, 18.002], [1.856, 2.792, 23.154], [1.854, 4.048, 21.572], [1.519, 1.99, 14.145], [5.559, 10.373, 11.548], [4.862, 9.475, 15.21], [4.394, 3.196, 13.612], [3.82, 4.322, 12.364], [3.325, 1.169, 18.096], [8.163, 1.412, 12.881], [9.25, 4.769, 15.361], [5.482, 2.251, 12.375], [3.286, 1.869, 13.942], [5.475, 5.498, 17.49], [6.856, 1.539, 14.236], [3.494, -0.092, 19.872], [4.467, 4.155, 16.866], [10.44, 8.086, 19.375], [0.684, 1.006, 15.325], [3.484, 9.013, 14.131], [3.855, 7.889, 19.582], [5.752, 0.064, 14.189], [0.838, 9.221, 12.11], [10.651, 5.617, 16.119], [5.948, 8.298, 15.87], [10.629, 3.215, 18.564], [10.676, 8.497, 16.02], [8.914, 5.624, 12.413]]}, "run_times": ["melt and quench of 2 cells with the learned potential PET-MAD, 64 runs (169 atoms): 3,325 to 6,371 s each on 4 vCPUs (AMD EPYC, Intel Xeon).", "r²SCAN relaxation, 128 runs (169 atoms): 109 to 1,990 s each on 16 vCPUs (AMD EPYC, Intel Xeon).", "HSE06 single point, 4 runs (169 atoms): 419 to 728 s each on 16 vCPUs (AMD EPYC, Intel Xeon)."]}